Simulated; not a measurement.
{"formula": "BaHgPa2O7", "space_group": "I-4m2", "property": "Bader charges", "method": {"name": "r²SCAN, with Bader's analysis of the density", "program": "our DFT code", "known_error": "In our tests on over 100 crystals, our DFT code's and VASP's mean charges of an element differed by 0.01 e in the median, and by about 0.3 e at most, in perchlorates, where our DFT code's match a calculation with all the electrons."}, "notes": ["Sites are numbered by element in the order of the structure's list, and are given only where an element's atoms differ by 0.05 e or more.", "A Bader charge is not an oxidation state: in a salt it's usually smaller, and in an alloy it also counts how the atoms share the space.", "Our own script averages the atoms' charges, and gives any maximum of the density on a bond between two like atoms of a non-metal or metalloid to those atoms.", "The values leave out spin–orbit coupling.", "The remaining notes are on the crystal's structure and ground state.", "Few compounds of Pa have been made, so a missing competing phase is likelier than usual.", "Where empty 5f levels set the gap, that in r²SCAN can be far narrower than a hybrid functional's, and we haven't tested it against measurement.", "With spin–orbit coupling a gap in r²SCAN is usually too narrow, so it needn't be nearer the real one than the gap without."], "values": {"mean_charges_e": {"Ba": 1.6, "Hg": 1.05, "Pa": 2.96, "O": -1.22}, "charges_of_unlike_sites_e": {"O1": -1.28, "O2": -1.08, "O3": -1.28, "O4": -1.28}, "mean_basin_volumes_Å3": {"Ba": 22.5, "Hg": 23.8, "Pa": 16.1, "O": 16.1}}, "structure": {"cell": {"a": 4.323, "c": 20.565}, "sites": [["Ba", "2a", 0, 0, 0], ["Hg", "2c", 0, 0.5, 0.25], ["Pa", "4e", 0, 0, 0.3908], ["O", "2b", 0, 0, 0.5], ["O", "4e", 0, 0, 0.2885], ["O", "4f", 0, 0.5, 0.095], ["O", "4f", 0, 0.5, 0.5925]], "relaxed_in": "r²SCAN", "starting_structure": "a calculated one from the Alexandria database"}, "ground_state": {"method": "r²SCAN", "program": "our DFT code", "energy_above_hull_meV_per_atom": 112, "magnetic_order": "none"}, "run_times": {"this_property": ["Our DFT code, r²SCAN single point with Bader charges (11 atoms, 243 k-points): 14 s on 4 vCPUs (AMD EPYC)."]}}